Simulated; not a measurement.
{"formula": "Mg3CdO4", "space_group": "Cmmm", "property": "phonon spectrum", "method": {"name": "harmonic phonons by finite displacements in r²SCAN", "program": "The DFT code for the forces and phonopy 4.13 for the interpolation, with our own scripts for the force constants and sums", "known_error": "In our tests of r²SCAN on insulators without moments, the highest optical frequency at Γ, without any longitudinal shift, was typically 1.3% from the measured one (91 crystals) and the entropy at 298 K 1.2% (62), with nine in ten within about 6 and 4%, but one soft polar mode was 30% too low."}, "notes": ["The force constants are from frozen waves at 8 distinct wavevectors, on a superlattice that is at least 12 Å across.", "The LO–TO splitting is from Born charges and ε∞ found by perturbation theory with r²SCAN.", "The optical frequencies at Γ are without the shift of the longitudinal modes.", "The sums over the modes are given whether or not the crystal survives to each temperature, and leave out anharmonicity and thermal expansion.", "An instability between the calculated wavevectors could be missed, as could a weak one to a uniform strain.", "The Debye temperature is that of a Debye spectrum with the same mean frequency, and can lie far from the usual one, which rests on the sound waves.", "The dispersion's lines are in the reciprocal axes of the conventional cell, and run from Γ up to the wave that doubles the primitive cell. A point with * is interpolated, which is least sure for the lowest branches, and can make a real mode imaginary. At ζ = 0 the longitudinal modes have their shift for that direction.", "Wavevectors q are in the reciprocal axes of the conventional cell. After ≡ comes the shortest equivalent one.", "The remaining notes are on the crystal's structure and ground state.", "The gap in r²SCAN is typically 20 to 30% too narrow, by our tests."], "structure": {"cell": {"a": 6.186, "b": 8.719, "c": 3.07}, "sites": [["Mg", "2a", 0, 0, 0], ["Mg", "4f", 0.25, 0.25, 0.5], ["Cd", "2b", 0.5, 0, 0], ["O", "4h", 0.2282, 0, 0.5], ["O", "4i", 0, 0.2402, 0]], "relaxed_in": "r²SCAN", "starting_structure": "a calculated one from the Alexandria database"}, "values": {"has_imaginary_modes": false, "highest_frequency_cm-1": 660, "optical_frequencies_at_gamma_cm-1": [156, 172, 186, 216, 241, 257, 266, 268, 290, 294, 308, 349, 362, 385, 430, 437, 455, 470, 488, 528, 588], "highest_longitudinal_frequency_at_gamma_cm-1": 660, "frequencies_at_zone_boundary_cm-1": {"q = (1/2, 1/2, 0)": [102, 111, 150, 154, 161, 199, 253, 255, 284, 287, 289, 298, 300, 314, 328, 392, 411, 415, 428, 445, 478, 520, 613, 645], "q = (1, 0, 0) ≡ (0, 1, 0)": [102, 119, 160, 188, 195, 207, 225, 274, 279, 284, 287, 287, 306, 335, 352, 368, 379, 430, 435, 476, 490, 512, 585, 620], "q = (1/2, 1/2, 1/2)": [130, 151, 154, 236, 259, 270, 279, 283, 304, 304, 308, 316, 342, 387, 391, 414, 424, 438, 442, 451, 471, 515, 548, 558], "q = (1, 0, 1/2)": [130, 135, 148, 211, 240, 248, 258, 260, 271, 277, 313, 320, 328, 373, 376, 390, 405, 459, 468, 473, 491, 516, 530, 583], "q = (0, 0, 1/2)": [143, 148, 176, 204, 248, 273, 285, 307, 311, 328, 331, 331, 335, 369, 373, 382, 421, 434, 472, 482, 485, 496, 521, 578]}, "dispersion_cm-1": {"(ζ, 0, 0)": {"ζ = 0": [0, 0, 0, 156, 173, 186, 216, 241, 257, 266, 268, 294, 308, 349, 362, 383, 385, 435, 437, 470, 488, 528, 588, 653], "ζ = 1/4*": [57, 64, 101, 153, 184, 191, 210, 244, 262, 271, 275, 296, 304, 342, 375, 383, 401, 425, 428, 429, 508, 528, 597, 648], "ζ = 1/2*": [98, 115, 146, 154, 201, 204, 226, 252, 254, 291, 295, 296, 309, 314, 369, 380, 393, 409, 415, 449, 504, 529, 608, 631], "ζ = 3/4*": [104, 133, 146, 182, 196, 208, 240, 266, 274, 279, 289, 294, 302, 330, 356, 367, 379, 424, 427, 478, 487, 519, 599, 619], "ζ = 1": [102, 119, 160, 188, 195, 207, 225, 274, 279, 284, 287, 287, 306, 335, 352, 368, 379, 430, 435, 476, 490, 512, 585, 620]}, "(0, ζ, 0)": {"ζ = 0": [0, 0, 0, 156, 172, 190, 216, 241, 257, 266, 268, 290, 308, 347, 362, 385, 425, 430, 437, 455, 488, 508, 588, 660], "ζ = 1/4*": [39, 42, 68, 158, 175, 188, 215, 248, 259, 260, 273, 292, 309, 348, 363, 398, 418, 423, 436, 448, 492, 505, 591, 655], "ζ = 1/2*": [73, 80, 127, 166, 183, 194, 212, 249, 256, 274, 279, 303, 309, 346, 365, 399, 399, 428, 433, 440, 495, 504, 593, 642], "ζ = 3/4*": [95, 108, 155, 182, 188, 208, 231, 235, 266, 284, 284, 308, 323, 324, 367, 370, 384, 431, 436, 460, 492, 508, 590, 626], "ζ = 1": [102, 119, 160, 188, 195, 207, 225, 274, 279, 284, 287, 287, 306, 335, 352, 368, 379, 430, 435, 476, 490, 512, 585, 620]}, "(0, 0, ζ)": {"ζ = 0": [0, 0, 0, 160, 172, 186, 216, 241, 257, 266, 276, 290, 294, 349, 362, 385, 389, 430, 455, 470, 488, 528, 588, 641], "ζ = 1/8*": [58, 64, 98, 172, 184, 192, 231, 252, 258, 284, 288, 297, 301, 347, 390, 392, 406, 422, 443, 459, 482, 523, 582, 636], "ζ = 1/4*": [107, 114, 148, 175, 217, 254, 261, 262, 274, 284, 294, 330, 344, 349, 395, 414, 415, 436, 441, 443, 464, 509, 562, 620], "ζ = 3/8*": [136, 140, 170, 190, 256, 257, 277, 293, 294, 317, 325, 327, 352, 356, 379, 392, 429, 437, 446, 474, 483, 491, 536, 595], "ζ = 1/2": [143, 148, 176, 204, 248, 273, 285, 307, 311, 328, 331, 331, 335, 369, 373, 382, 421, 434, 472, 482, 485, 496, 521, 578]}}, "density_of_states": {"bin_width_cm-1": 40, "percent_of_modes": [0, 1, 3, 9, 4, 6, 12, 16, 8, 9, 10, 7, 7, 2, 4, 2, 0]}, "mean_frequency_cm-1": 338, "mean_frequency_by_element_cm-1": {"Mg": 310, "Cd": 157, "O": 403}, "debye_temperature_of_the_mean_frequency_K": 648, "widest_gap_cm-1": 0, "zero_point_energy_meV_per_atom": 62.8, "vibrational_free_energy_meV_per_atom": {"50 K": 63, "100 K": 62, "200 K": 55, "298 K": 40, "600 K": -42, "1000 K": -207}, "vibrational_entropy_J_per_K_mol_atoms": {"50 K": 0.5, "100 K": 3.1, "200 K": 10.8, "298 K": 17.9, "600 K": 33.3, "1000 K": 45.5}, "isochoric_heat_capacity_J_per_K_mol_atoms": {"50 K": 1.6, "100 K": 6.7, "200 K": 15.6, "298 K": 19.8, "600 K": 23.5, "1000 K": 24.4}, "isochoric_specific_heat_at_298_K_J_per_g_K": 0.635, "mean_on_site_force_constant_N_per_m": {"Mg": 151, "Cd": 205, "O": 166}, "rms_displacement_along_one_axis_at_298_K_Å": {"Mg": 0.071, "Cd": 0.063, "O": 0.071}, "rms_displacement_along_one_axis_at_0_K_Å": {"Mg": 0.05, "Cd": 0.033, "O": 0.054}, "rms_displacement_by_axis_at_298_K_Å": {"Mg": {"a": 0.071, "b": 0.071, "c": 0.071}, "Cd": {"a": 0.062, "b": 0.062, "c": 0.064}, "O": {"a": 0.071, "b": 0.072, "c": 0.071}}}, "ground_state": {"method": "r²SCAN", "program": "dft", "energy_above_hull_meV_per_atom": 77, "magnetic_order": "none"}, "notes_on_the_results": {"notes": ["The zone's boundary is listed only where a wave doubles the cell. The softest mode there has 91% of its kinetic energy on Cd, and moves the atoms mostly along c. Cd moves furthest.", "The spectrum has no gap wider than 6 cm⁻¹."]}, "run_times": {"this_property": ["r²SCAN single point, 21 runs: from 11 s (8 atoms, 256 k-points) to 47 s (16 atoms, 128 k-points) on 4 vCPUs (AMD EPYC), summing to 11 min.", "r²SCAN single point, 34 runs: from 7 s (16 atoms, 128 k-points) to 25 s (32 atoms, 64 k-points) on 16 vCPUs, summing to 8.2 min.", "r²SCAN DFPT permittivity and Born charges with their ground state (8 atoms, 120 k-points, further k-points of its own for the field's response): 20 s on 4 vCPUs (AMD EPYC).", "phonopy, phonon spectrum and thermal properties from given force constants (8 atoms): 2 s on 4 vCPUs (Intel Xeon).", "phonopy, phonon density of states from given force constants (8 atoms): 1 s on 4 vCPUs (Intel Xeon).", "phonopy, phonon dispersion from given force constants (8 atoms): 1 s on 4 vCPUs (Intel Xeon).", "Together these used 2.9 vCPU-hours."]}}